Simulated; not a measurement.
{"formula": "Pb(SCN)Cl", "space_group": "Pnma", "property": "electric field gradients and quadrupole couplings", "method": {"name": "r²SCAN", "program": "dft", "known_error": "In our tests on 74 crystals, 83 quadrupole couplings of various elements lay typically 10% from the measured ones, and within 25% four times in five, though small ones can be far off."}, "notes": ["The gradients are for atoms at rest. Vzz is the tensor's principal value of largest size. A coupling is the size of eQVzz/h, for the isotope's tabulated quadrupole moment Q (Stone, IAEA, INDC(NDS)-0833, 2021).", "Spin–orbit coupling is left out, which can move the gradients at and beside Pb. In our tests it moved some heavy elements' by next to nothing, and Bi's in Bi₂Se₃ by over half.", "We haven't compared a gradient at Pb with measurement, so the known error doesn't cover it.", "The remaining notes are on the crystal's structure and ground state.", "Without spin–orbit coupling, the gap in r²SCAN of a halide of Tl or Pb is typically about 10% too narrow.", "With spin–orbit coupling a gap in r²SCAN is usually too narrow, so it needn't be nearer the real one than the gap without."], "values": {"sites": {"Pb": {"Vzz_1e21_V_per_m2": 3.27, "asymmetry": 0.05}, "C": {"Vzz_1e21_V_per_m2": -3.34, "asymmetry": 0.16}, "N": {"Vzz_1e21_V_per_m2": -4.32, "asymmetry": 0.02, "isotope": "14N", "quadrupole_coupling_size_MHz": 2.14, "highest_NQR_line_MHz": 1.61}, "S": {"Vzz_1e21_V_per_m2": 20.4, "asymmetry": 0.12, "isotope": "33S", "quadrupole_coupling_size_MHz": 34.2, "highest_NQR_line_MHz": 17.1}, "Cl": {"Vzz_1e21_V_per_m2": -3.61, "asymmetry": 0.2, "Vzz_axis": "at 74° to its shortest bond (to Pb)", "isotope": "35Cl", "quadrupole_coupling_size_MHz": 7.13, "highest_NQR_line_MHz": 3.59}}}, "structure": {"cell": {"a": 10.133, "b": 4.225, "c": 9.853}, "sites": [["Pb", "4c", 0.1957, 0.25, 0.0728], ["C", "4c", 0.0193, 0.25, 0.6405], ["N", "4c", 0.1295, 0.25, 0.6032], ["S", "4c", 0.3659, 0.25, 0.8092], ["Cl", "4c", 0.4026, 0.25, 0.3978]], "relaxed_in": "r²SCAN", "starting_structure": "a measured one from the Crystallography Open Database"}, "ground_state": {"method": "r²SCAN", "program": "dft", "energy_above_hull_meV_per_atom": 174, "magnetic_order": "none"}, "notes_on_the_results": {"notes": ["By Löwdin's projections, Cl's p orbital along the axis of Vzz holds 1.88 electrons, and the two across it 1.80 each on average. These counts move charge from anions to cations, so they compare only between sites with like neighbours, and to about 0.03 electron. In our tests an imbalance of under 0.2 electron followed the gradient poorly."]}, "run_times": {"this_property": ["r²SCAN single point with electric field gradients (20 atoms, 90 k-points): 23 s on 4 vCPUs (AMD EPYC).", "r²SCAN single point (20 atoms, 90 k-points): 28 s on 4 vCPUs (AMD EPYC).", "Together these used 3.4 vCPU-minutes."]}}